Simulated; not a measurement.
{"formula": "YScZr2N4", "space_group": "Imma", "property": "relaxed structure and formation energy", "method": {"name": "r²SCAN", "program": "dft", "known_error": "On compounds other than oxides and halides in our tests, it missed measured formation enthalpies by 0.06 eV per atom and volumes by 1.6% on average. Its competing phases and elements may have used any of our builds. Put on one zero, their energies agreed within 0.13 meV per atom in nine of ten, but about one magnetic run in fifty ended in another state."}, "notes": ["A learned potential took the relaxation's first steps, and DFT finished it. No distortion of lower symmetry was looked for, except any that an order of spins or orbitals brings, so the crystal may be unstable against one.", "The hull is built from a list of measured and predicted phases of these elements, in the same method. Most of those were relaxed by a learned potential and then loosely by DFT, which in a few left the potential's cell as it was.", "In our tests the cohesive energies of 22 transition metals missed by 0.4 eV per atom on average, and a compound carries its elements' errors in proportion.", "The states at the Fermi level are averaged over about 0.1 eV.", "A label such as Zr1 counts that element's sites, in the structure's order.", "Our list of phases has no other structure of this formula, so none was compared."], "values": {"formation_energy_eV_per_atom": -2.011, "energy_above_hull_meV_per_atom": 28, "cohesive_energy_eV_per_atom": 6.85, "band_gap_eV": 0.0, "states_at_fermi_level_per_eV_per_atom": 0.24, "unenhanced_sommerfeld_coefficient_mJ_per_K2_per_mol_of_atoms": 0.56, "density_g_per_cm3": 6.2, "volume_Å3_per_atom": 12.46, "magnetic_order": "none", "dimensions_of_bonding": 3, "is_polar": false, "nearest_neighbours_Å": {"Zr–N": 2.26, "Sc–N": 2.32, "Y–N": 2.37}, "neighbours": {"Y": "6 N (2 at 2.37 and 4 at 2.38 Å), 2 Y at 3.27 Å, 4 Sc at 3.28 Å and 6 Zr at 3.28 Å [YN₆ octahedron]", "Sc": "6 N (4 at 2.32 and 2 at 2.33 Å), 6 Zr (2 at 3.27 and 4 at 3.28 Å), 4 Y at 3.28 Å and 2 Sc at 3.28 Å [ScN₆ octahedron]", "Zr1": "6 N at 2.31 Å, 2 Sc at 3.27 Å, 4 Y at 3.28 Å and 6 Zr at 3.28 Å [ZrN₆ octahedron]", "Zr2": "6 N at 2.26 Å, 6 Zr (2 at 3.27 and 4 at 3.28 Å), 4 Sc at 3.28 Å and 2 Y at 3.28 Å [ZrN₆ octahedron]", "N1": "3 Zr (2 at 2.26 and 1 at 2.31 Å), 1 Sc at 2.33 Å and 2 Y at 2.38 Å", "N2": "3 Zr (1 at 2.26 and 2 at 2.31 Å), 2 Sc at 2.32 Å and 1 Y at 2.37 Å"}, "lowest_mixture_of_other_formulas": [{"formula": "ScZrN2", "space_group": "P4/mmm", "share_of_atoms": 0.5, "formation_energy_eV_per_atom": -2.106, "structure_is_from": "OQMD"}, {"formula": "YZrN2", "space_group": "R-3m", "share_of_atoms": 0.5, "formation_energy_eV_per_atom": -1.974, "structure_is_from": "Alexandria"}], "energy_above_that_mixture_meV_per_atom": 28}, "structure": {"cell": {"a": 6.547, "b": 6.569, "c": 9.272}, "sites": [["Y", "4c", 0.25, 0.25, 0.25], ["Sc", "4a", 0, 0, 0], ["Zr", "4b", 0, 0, 0.5], ["Zr", "4d", 0.25, 0.25, 0.75], ["N", "8h", 0, 0.0123, 0.7493], ["N", "8i", 0.251, 0.25, 0.9941]], "relaxed_in": "r²SCAN", "before_relaxation": {"source": "a calculated one from the Alexandria database", "space_group": "Imma", "cell": {"a": 6.589, "b": 6.604, "c": 9.325}, "sites": [["Y", "4c", 0.25, 0.25, 0.25], ["Sc", "4a", 0, 0, 0], ["Zr", "4b", 0, 0, 0.5], ["Zr", "4d", 0.25, 0.25, 0.75], ["N", "8h", 0, 0.0116, 0.7499], ["N", "8i", 0.2498, 0.25, 0.9944]]}}, "notes_on_the_results": {"notes": ["Through its 6 N, Y shares edges with 2 Y, 4 Sc and 6 Zr, and corners with 6 Zr. Through its 6 N, Sc shares edges with 4 Y, 2 Sc and 6 Zr, and corners with 6 Zr. Through its 6 N, Zr1 shares edges with 4 Y, 2 Sc and 6 Zr, and corners with 6 Sc. Through its 6 N, Zr2 shares edges with 2 Y, 4 Sc and 6 Zr, and corners with 6 Y.", "The formation energy is relative to hcp Y (ferromagnetic in r²SCAN, unlike the real metal; the moments lower that metal by about 40 meV per Y atom), hcp Sc (ferromagnetic in r²SCAN, unlike the real metal; the moments lower that metal by about 40 meV per Sc atom), ω-Zr (lower in r²SCAN than its usual form) and N₂ molecules.", "No lower state came from starting with parallel spins."]}, "run_times": {"relaxation_and_ground_state": ["The learned potential PET-MAD, first guess at the structure, which DFT may not use (16 atoms): 16 s on 4 vCPUs (AMD EPYC).", "r²SCAN single point, 2 runs (16 atoms): 10 s (180 k-points, light settings) and 12 s (48 k-points, spin-polarised) on 4 vCPUs (AMD EPYC).", "r²SCAN single point, 3 runs (16 atoms): from 8 s to 10 s (both of those: 180 k-points, spin-polarised, light settings) on 16 vCPUs (AMD EPYC), summing to 27 s.", "r²SCAN relaxation, 2 runs (16 atoms): 11 s (192 k-points, 5 steps) and 16 s (432 k-points, 4 steps) on 16 vCPUs (AMD EPYC).", "r²SCAN single point with band energies (16 atoms, 6×6×6 k-mesh, bands at 176 k-points): 15 s on 16 vCPUs (AMD EPYC).", "Together these used 21 vCPU-minutes."]}}